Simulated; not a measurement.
{"material": "amorphous SiO₂/largely crystalline HfO₂ with an oxide layer of 75% Be and 25% Sc", "family": "dipole layers between amorphous silica and largely crystalline hafnia", "design": {"dopant": "Sc", "codopant": "Be", "share": 75}, "added_cations_1e14_per_cm2": {"Be": 5.44, "Sc": 1.81}, "method": "Learned potentials made this structure. NEP89 quenched the two films, and PET-MAD relaxed them, and then, with every mass set to 25 u, melted the middle of the stack at 5000 K, held it at 3200 K for 4.5 ps, cooled it to 1400 K in 9 ps and then to 100 K, and relaxed it. r²SCAN at 500 eV (PAW, Γ point, dipole correction) then relaxed it for up to 12 steps, towards 0.12 eV/Å. Atoms tagged 0 stayed where the potentials put them, and those tagged 2 moved as one body. The undoped stacks' and crystalline oxides' values were calculated beforehand in the DFT code, with the same PAW files. A threshold shift is the vacuum step of a blank, which is the same stack with a layer of HfO₂, less this stack's.", "check_against_measurements": "This method missed its check: for six elements, differences between mean shifts were 0.32 V off, where 0.25 was allowed and predicting no change gives 0.44. That supports a large change's direction, and not its size. The other quantities are unchecked. No measured shift was compared for Be. Measured with Sc alone, in other stacks: −0.05 V for a whole film of its oxide, with fixed charge taken out (Adachi et al., ECS Transactions 11(4), 157, 2007).", "limits": "There is no silicon channel, gate metal or fixed charge, and the layer was put at the interface by hand. The potentials have no explicit long-range electrostatics. PET-MAD's energies favour large dipoles more than r²SCAN's do, so it probably exaggerates differences between layers. The slab's free faces can set its gap. The melt's height is fixed by an assumed volume for each oxide, which the added thickness mostly repeats.", "note": "This is one small glass. Its step scatters from glass to glass by 0.6 to 1.2 V, depending on the layer, so only the mean of many is a prediction. A state's shares are as the DFT code divides it among the atoms, and another division would give other shares.", "zero_of_the_shifts": "The blank only adds HfO₂ to HfO₂, which should shift nothing, yet its vacuum step lies 0.26 ± 0.05 V from that of the stack with no layer, for an unknown cause. So the zero of these shifts is unsure by about that much, and those from the blank were mostly more negative than the measured ones.", "threshold_shift_of_all_cells_V": {"mean": 0.051, "standard_error": 0.065, "cells": 128, "mean_from_the_stack_with_no_layer": 0.316}, "r2SCAN": {"vacuum_step_hafnia_less_silica_eV": -1.825, "slab_gap_eV": 4.232, "highest_filled_state_shares": {"O": 0.94, "Si": 0.01, "Hf": 0.02, "Be": 0.01, "Sc": 0.02}, "lowest_empty_state_shares": {"O": 0.4, "Si": 0.0, "Hf": 0.6, "Be": 0.0, "Sc": 0.01}, "threshold_shift_V": -0.033, "largest_force_left_eV_per_angstrom": 0.106, "dopants": {"Be": {"effective_coordination_number": 3.06, "oxygen_bond_angstrom": 1.565, "share_of_its_oxygens_on_Si": 0.36, "share_of_its_oxygens_on_Hf": 0.5}, "Sc": {"effective_coordination_number": 5.02, "oxygen_bond_angstrom": 2.065, "share_of_its_oxygens_on_Si": 0.11, "share_of_its_oxygens_on_Hf": 0.78}}, "Si_O_Si_bridges": 45, "oxygens_on_one_Si": 6, "O_O_bonds": 0}, "structure_from_the_learned_potentials": {"cell_angstrom": [10.5, 10.5, 28.0], "elements": "O O Si O Si O O O O O Si Si O O O O O O O Si O O Si O O O O O Si O O O O Si O Si O Si O O Si O O O Si O O O Si O Si Si Si Si Si O O O O O O O O O Si Si Si Si O Si O Si Hf O O O Hf Hf O O O O O O Hf Hf O O O O O O O O O O O O O O O Hf Hf O O Hf Hf O O Hf Hf O O O Hf O O Hf Hf Hf O Hf O O O O O Hf O O Hf Hf O Hf O O O O Hf Hf O O Hf Hf O Be Be O Be O Be Sc Be O O Be O O O O Sc", "tags": "00010011011110000011101100110101000001010110010010111111110011111000000011221221212122212111122122222211211112222122112211212112221121111212111211111111111111111", "positions_angstrom": [[3.497, 2.172, 6.3], [4.709, 10.22, 8.627], [0.591, 2.062, 8.662], [7.417, 2.557, 9.262], [2.102, 1.363, 6.31], [1.678, 7.81, 5.203], [0.567, 1.948, 10.282], [3.013, 3.719, 11.452], [9.574, 1.588, 8.319], [8.424, 0.526, 10.576], [6.833, 3.96, 9.742], [8.497, 4.216, 12.159], [5.546, 3.792, 10.696], [1.025, 2.388, 5.645], [9.637, 4.157, 6.393], [4.038, 8.484, 5.855], [7.383, 0.137, 8.269], [5.687, 0.768, 6.46], [4.414, 8.15, 11.042], [4.346, 4.644, 11.393], [0.063, 5.962, 10.294], [10.448, 8.305, 8.935], [4.56, 1.018, 9.595], [7.996, 4.613, 10.67], [1.365, 6.654, 7.583], [8.922, 6.267, 8.014], [8.793, 7.425, 10.708], [2.292, 7.8, 9.852], [2.509, 8.99, 5.96], [0.542, 7.379, 12.591], [2.26, 10.498, 5.435], [3.191, 1.271, 10.42], [4.19, 7.248, 8.231], [8.236, 1.189, 9.137], [9.948, 6.637, 5.668], [6.011, 10.142, 7.602], [7.526, 5.428, 5.974], [3.803, 7.251, 9.827], [5.747, 3.474, 6.375], [4.807, 9.881, 12.906], [4.978, 2.168, 6.915], [7.327, 3.66, 13.069], [9.83, 3.286, 12.14], [4.911, 2.234, 8.558], [9.001, 5.64, 6.522], [5.772, 7.534, 13.187], [5.216, 6.1, 6.335], [1.629, 1.094, 7.859], [0.154, 1.922, 11.869], [0.963, 3.523, 8.022], [4.443, 8.332, 12.649], [9.597, 6.95, 9.34], [5.44, 0.778, 12.372], [3.002, 2.157, 11.802], [9.948, 6.684, 11.67], [3.973, 5.743, 10.276], [4.689, 5.187, 12.84], [1.622, 1.812, 12.566], [6.573, 4.87, 8.428], [2.074, 9.091, 7.513], [6.983, 1.051, 12.877], [5.65, 0.762, 10.762], [9.763, 0.764, 12.6], [4.317, 1.884, 12.738], [8.298, 0.194, 12.158], [6.244, 4.941, 6.821], [4.938, 7.596, 6.863], [1.471, 7.997, 8.508], [6.199, 8.6, 7.135], [1.042, 6.544, 5.984], [1.518, 5.007, 5.7], [0.704, 3.779, 6.42], [9.986, 9.137, 18.723], [4.709, 5.138, 19.145], [6.492, 6.529, 20.982], [9.992, 4.006, 20.792], [6.52, 3.759, 18.676], [8.241, 5.414, 21.274], [8.237, 9.293, 22.728], [8.24, 10.438, 19.123], [6.491, 4.005, 20.791], [4.72, 6.412, 15.274], [2.991, 6.529, 20.984], [8.385, 7.96, 18.61], [4.741, 5.415, 21.274], [1.24, 0.166, 21.26], [8.244, 6.854, 22.794], [8.308, 2.67, 18.907], [9.99, 1.286, 20.974], [2.974, 10.452, 17.098], [4.666, 7.875, 18.81], [8.314, 6.989, 15.54], [2.915, 2.419, 17.054], [4.738, 9.294, 22.732], [4.741, 6.854, 22.797], [8.283, 5.136, 19.144], [6.488, 9.257, 20.779], [4.739, 4.04, 22.744], [9.991, 6.532, 20.972], [4.739, 1.598, 22.789], [9.991, 9.26, 20.777], [6.492, 8.004, 22.365], [4.78, 6.367, 17.387], [10.075, 10.419, 17.209], [2.991, 9.255, 20.778], [7.108, 2.662, 14.855], [10.027, 3.888, 18.646], [1.252, 5.184, 19.042], [4.78, 2.621, 18.753], [1.24, 5.414, 21.273], [9.991, 8.002, 22.36], [1.242, 4.04, 22.745], [1.24, 1.598, 22.791], [1.09, 6.522, 15.076], [2.991, 8.003, 22.365], [2.99, 1.281, 20.973], [1.12, 7.946, 18.331], [4.702, 1.254, 17.195], [9.991, 2.748, 22.372], [6.49, 2.747, 22.371], [10.134, 2.451, 17.139], [1.275, 1.262, 17.58], [8.239, 4.04, 22.747], [3.106, 7.714, 16.692], [2.989, 4.005, 20.789], [3.04, 5.16, 17.177], [6.415, 5.166, 17.247], [4.739, 0.165, 21.259], [1.236, 6.853, 22.795], [6.49, 1.282, 20.976], [8.392, 1.254, 17.443], [3.023, 3.769, 18.677], [8.24, 1.598, 22.793], [3.021, 9.07, 18.53], [8.087, 1.061, 15.395], [1.27, 2.642, 19.032], [1.31, 10.397, 19.148], [1.239, 9.293, 22.731], [1.425, 6.342, 17.128], [8.24, 0.168, 21.259], [6.64, 2.551, 17.0], [4.731, 10.398, 19.017], [6.462, 9.074, 18.65], [2.99, 2.747, 22.369], [8.432, 4.042, 15.387], [7.156, 7.993, 15.737], [6.665, 0.088, 15.51], [6.549, 10.454, 17.18], [5.197, 6.172, 13.828], [6.419, 7.717, 17.083], [6.922, 8.653, 13.469], [9.517, 5.586, 14.959], [3.576, 7.426, 15.2], [9.153, 5.648, 12.746], [6.801, 9.171, 14.897], [1.528, 7.241, 13.72], [3.153, 7.855, 13.655], [10.043, 5.45, 17.097], [5.461, 1.224, 15.269], [7.94, 9.203, 12.52], [8.07, 6.316, 17.491]]}, "structure_after_r2SCAN": {"cell_angstrom": [10.5, 10.5, 28.0], "elements": "O O Si O Si O O O O O Si Si O O O O O O O Si O O Si O O O O O Si O O O O Si O Si O Si O O Si O O O Si O O O Si O Si Si Si Si Si O O O O O O O O O Si Si Si Si O Si O Si Hf O O O Hf Hf O O O O O O Hf Hf O O O O O O O O O O O O O O O Hf Hf O O Hf Hf O O Hf Hf O O O Hf O O Hf Hf Hf O Hf O O O O O Hf O O Hf Hf O Hf O O O O Hf Hf O O Hf Hf O Be Be O Be O Be Sc Be O O Be O O O O Sc", "tags": "00010011011110000011101100110101000001010110010010111111110011111000000011221221212122212111122122222211211112222122112211212112221121111212111211111111111111111", "positions_angstrom": [[3.497, 2.172, 6.3], [4.709, 10.22, 8.627], [0.591, 2.062, 8.662], [7.43, 2.557, 9.278], [2.102, 1.363, 6.31], [1.678, 7.81, 5.203], [0.707, 1.941, 10.267], [3.158, 3.705, 11.52], [9.574, 1.588, 8.319], [8.607, 0.527, 10.517], [6.911, 3.987, 9.738], [8.648, 4.23, 12.123], [5.632, 3.849, 10.696], [1.025, 2.388, 5.645], [9.637, 4.157, 6.393], [4.038, 8.484, 5.855], [7.383, 0.137, 8.269], [5.687, 0.768, 6.46], [4.56, 8.218, 10.93], [4.434, 4.692, 11.385], [0.263, 5.916, 10.158], [10.448, 8.305, 8.935], [4.636, 1.016, 9.605], [8.12, 4.614, 10.636], [1.365, 6.654, 7.583], [8.922, 6.267, 8.014], [9.006, 7.319, 10.776], [2.322, 7.857, 9.85], [2.509, 8.99, 5.96], [0.922, 7.19, 12.54], [2.26, 10.498, 5.435], [3.309, 1.238, 10.497], [4.19, 7.248, 8.231], [8.236, 1.189, 9.137], [9.948, 6.637, 5.668], [6.011, 10.142, 7.602], [7.526, 5.428, 5.974], [3.823, 7.284, 9.813], [5.747, 3.474, 6.375], [5.23, 9.862, 12.857], [4.978, 2.168, 6.915], [7.446, 3.845, 13.093], [9.85, 3.14, 12.106], [4.911, 2.234, 8.558], [9.001, 5.64, 6.522], [6.15, 7.514, 12.934], [5.216, 6.1, 6.335], [1.629, 1.094, 7.859], [0.33, 1.882, 11.844], [0.963, 3.523, 8.022], [4.8, 8.344, 12.513], [9.677, 6.901, 9.324], [5.716, 0.824, 12.342], [3.183, 2.144, 11.86], [10.27, 6.592, 11.6], [3.949, 5.784, 10.308], [4.822, 5.275, 12.797], [1.774, 1.85, 12.601], [6.573, 4.87, 8.428], [2.074, 9.091, 7.513], [7.295, 1.116, 12.764], [5.801, 0.817, 10.719], [10.039, 0.637, 12.522], [4.516, 1.835, 12.766], [8.549, 0.173, 12.075], [6.244, 4.941, 6.821], [4.938, 7.596, 6.863], [1.471, 7.997, 8.508], [6.199, 8.6, 7.135], [1.042, 6.544, 5.984], [1.518, 5.007, 5.7], [0.704, 3.779, 6.42], [10.761, 9.196, 18.552], [5.5, 5.194, 18.965], [7.287, 6.583, 20.805], [10.787, 4.06, 20.615], [7.297, 3.807, 18.504], [9.036, 5.468, 21.097], [9.032, 9.347, 22.551], [9.037, 10.498, 18.94], [7.286, 4.059, 20.613], [5.37, 6.488, 15.123], [3.786, 6.583, 20.806], [9.178, 8.005, 18.441], [5.536, 5.469, 21.097], [2.035, 0.22, 21.083], [9.039, 6.908, 22.617], [9.079, 2.703, 18.684], [10.785, 1.34, 20.797], [3.752, 10.471, 16.948], [5.428, 7.923, 18.627], [9.043, 6.981, 15.357], [3.715, 2.452, 16.914], [5.534, 9.348, 22.555], [5.536, 6.908, 22.62], [9.046, 5.173, 18.976], [7.283, 9.311, 20.601], [5.534, 4.094, 22.566], [10.786, 6.586, 20.795], [5.534, 1.652, 22.612], [10.786, 9.314, 20.599], [7.287, 8.058, 22.188], [5.542, 6.408, 17.21], [10.857, 10.45, 17.012], [3.786, 9.309, 20.601], [7.717, 2.664, 14.76], [10.79, 3.902, 18.468], [2.022, 5.225, 18.874], [5.562, 2.67, 18.629], [2.035, 5.468, 21.096], [10.786, 8.056, 22.182], [2.037, 4.094, 22.568], [2.035, 1.652, 22.614], [1.747, 6.49, 14.973], [3.786, 8.057, 22.188], [3.785, 1.335, 20.796], [1.859, 7.97, 18.204], [5.462, 1.263, 17.1], [10.786, 2.802, 22.195], [7.285, 2.801, 22.193], [10.919, 2.481, 16.949], [2.061, 1.308, 17.392], [9.034, 4.094, 22.569], [3.784, 7.746, 16.572], [3.784, 4.059, 20.612], [3.795, 5.192, 17.014], [7.182, 5.188, 17.047], [5.534, 0.219, 21.081], [2.031, 6.907, 22.617], [7.285, 1.336, 20.799], [9.185, 1.266, 17.215], [3.809, 3.807, 18.508], [9.035, 1.652, 22.616], [3.766, 9.091, 18.364], [8.735, 1.026, 15.192], [2.046, 2.685, 18.849], [2.082, 10.451, 18.969], [2.034, 9.347, 22.554], [2.151, 6.349, 17.01], [9.035, 0.222, 21.082], [7.367, 2.575, 16.839], [5.519, 10.437, 18.86], [7.246, 9.098, 18.483], [3.786, 2.801, 22.191], [9.21, 3.937, 15.113], [7.876, 7.967, 15.555], [7.334, 0.062, 15.358], [7.334, 10.457, 17.022], [5.641, 6.174, 13.646], [7.204, 7.721, 16.94], [7.233, 8.633, 13.322], [10.235, 5.544, 14.767], [4.158, 7.442, 15.076], [9.504, 5.555, 12.664], [7.328, 9.112, 14.762], [2.027, 7.203, 13.605], [3.583, 7.865, 13.577], [10.766, 5.426, 16.937], [6.116, 1.189, 15.166], [8.188, 9.183, 12.342], [8.843, 6.358, 17.327]]}, "run_times": ["melt and quench of 2 cells with the learned potential PET-MAD, 64 runs (161 atoms): 1,920 to 4,810 s each on 4 vCPUs (AMD EPYC, Intel Xeon).", "r²SCAN relaxation, 128 runs (161 atoms): 111 to 1,269 s each on 16 vCPUs (AMD EPYC, Intel Xeon).", "HSE06 single point, 4 runs (161 atoms): 605 to 812 s each on 16 vCPUs (AMD EPYC, Intel Xeon)."]}